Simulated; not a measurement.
{"formula": "LuCu2O4", "space_group": "I4_1/a", "property": "dielectric response", "method": {"name": "r²SCAN finite displacements for the vibrations and the Born charges, by forces and Berry phases, and HSE06 perturbation theory for the electronic permittivity, at 0 K, in its magnetic order and averaged over that order's domains", "program": "dft", "known_error": "In our tests of this method on magnetic insulators in which HSE06 gave a value, most of them with a U, the electronic permittivity was typically 5% from the measured one (12 crystals, whose mean errors reached 10%), and the static one typically 7% (15, many measured at room temperature, whose mean errors reached 21%)."}, "notes": ["Perturbation theory here doesn't take r²SCAN with spin, so the electronic permittivity is HSE06's, on the same structure.", "The indices and the reflectance, at normal incidence, hold well below the gap and above the vibrations, and the polarisability is by Clausius and Mossotti's relation. A single permittivity is a mean over directions, and the single index and the reflectance follow from the mean electronic permittivity. The principal indices are listed lowest first, and the birefringence is their spread.", "Tensors have x along a and y in the plane of a and b, and a Born tensor is that of the atom at its site's listed position, with a row for each direction of the field.", "The listed frequencies are harmonic, at Γ and transverse, with each degenerate set given once. Stability away from Γ wasn't calculated.", "The remaining notes are on the crystal's structure and ground state.", "r²SCAN can choose the wrong magnetic order, or give one to a crystal that really has none."], "caution": "Some of these results are doubtful; see the notes after them.", "structure": {"origin_choice": 2, "cell": {"a": 5.569, "c": 9.492}, "sites": [["Lu", "4a", 0, 0.25, 0.125], ["Cu", "8d", 0, 0, 0.5], ["O", "16f", 0.1486, 0.0455, 0.3224]], "relaxed_in": "r²SCAN", "starting_structure": "a calculated one from the Materials Project"}, "values": {"static_permittivity": 11.6, "electronic_permittivity": 5.97, "ionic_permittivity": 5.6, "refractive_index": 2.44, "principal_refractive_indices": [2.326, 2.326, 2.659], "birefringence": 0.333, "reflectance_below_the_gap": 0.176, "electronic_polarisability_Å3_per_formula_unit": 11.0, "static_permittivity_tensor": [[11.2, 0, 0], [0, 11.2, 0], [0, 0, 12.2]], "electronic_permittivity_tensor": [[5.41, 0, 0], [0, 5.41, 0], [0, 0, 7.07]], "born_charges_e": [{"site": "Lu", "mean": 4.04, "tensor": [[4.11, -0.09, 0], [0.09, 4.11, 0], [0, 0, 3.9]]}, {"site": "Cu", "mean": 1.68, "tensor": [[2.28, 0.49, -0.33], [0.34, 0.96, 0.16], [0.19, -0.01, 1.79]]}, {"site": "O", "mean": -1.85, "tensor": [[-1.6, -0.11, 0.3], [-0.08, -2.08, -0.18], [-0.02, 0.06, -1.87]]}], "infrared_active_frequencies_cm-1": [148, 151, 190, 196, 199, 256, 372, 432, 503, 516, 600, 607], "permittivity_that_each_adds": [0.68, 1.0, 0.24, 0.45, 0.0, 0.69, 0.6, 0.27, 0.95, 0.3, 0.2, 0.22], "other_optical_frequencies_cm-1": [139, 148, 181, 210, 306, 317, 345, 354, 456, 456, 481, 488, 530, 537, 540, 600, 653], "highest_polar_longitudinal_frequency_cm-1": 649}, "ground_state": {"method": "r²SCAN", "program": "dft", "energy_above_hull_meV_per_atom": 0, "magnetic_order": "antiferromagnetic"}, "notes_on_the_results": {"notes": ["Of the 5.60 that the ions add to the mean permittivity, 1.00 comes from the vibration at 151 cm⁻¹ (kinetic energy 57% Cu and 39% Lu), 0.95 from that at 503 cm⁻¹ (65% O and 35% Cu) and 0.69 from that at 256 cm⁻¹ (70% Cu and 23% O). The lowest vibration that adds 0.1 or more is at 148 cm⁻¹ (52% Cu and 40% Lu), and adds 0.68. The polar vibrations' mean frequency, weighted by what each adds and taken over inverse squares, is 220 cm⁻¹.", "The lowest optical vibration's kinetic energy is 99% Lu, and the highest one's 90% O.", "Where the gap without exact exchange is narrow or closed, as it is here, HSE06's electronic permittivity can be far off.", "The structure's symmetry forbids piezoelectricity.", "For comparison, the crystal was relaxed again and calculated wholly in PBEsol, with a U of 7 eV on Cu. Its volume there is 0.1% smaller. Its gap on the k-mesh is then 0.52 eV. That gives a mean electronic permittivity of 9.46 and a static one of 15.0, with the lowest vibration at 136 cm⁻¹. That relaxation, and any run in PBEsol with phonons or Berry phases, count in this record's times, but not in its values.", "The remaining notes are on the crystal's structure and ground state.", "In its magnetic order, a distortion strains the crystal by up to 1.8% and shifts atoms by up to 0.05 Å, which is averaged out in the structure that is given.", "Without a U, the gap in r²SCAN of a compound with moments on an open d shell can be several times too narrow."]}, "run_times": {"this_property": ["r²SCAN finite-difference Γ-point phonons with their ground state (14 atoms, 245 k-points, spin-polarised): 15 min on 16 vCPUs (AMD EPYC).", "r²SCAN single point with Berry-phase polarisation, 22 runs (14 atoms, 7×7×7 k-mesh, spin-polarised): 25 to 83 s each on 16 vCPUs, summing to 19 min.", "HSE06 single point (14 atoms, 60 k-points, spin-polarised): 56 s on 16 vCPUs (AMD EPYC).", "HSE06 DFPT permittivity and Born charges with their ground state (14 atoms, 60 k-points, further k-points of its own for the field's response, spin-polarised): 7.4 min on 32 vCPUs (AMD EPYC).", "PBEsol+U single point, 4 runs (14 atoms, spin-polarised): from 14 s (32 k-points, light settings) to 26 s (4×4×4 k-mesh) on 4 vCPUs (AMD EPYC), summing to 76 s.", "PBEsol+U single point (14 atoms, 256 k-points, spin-polarised): 22 s on 16 vCPUs (AMD EPYC).", "PBEsol+U search for the lowest filling of the orbitals, 2 runs (14 atoms, 16 k-points, spin-polarised, light settings): 11 to 15 s each on 4 vCPUs (AMD EPYC).", "PBEsol+U relaxation (14 atoms, 128 k-points, spin-polarised, 7 steps): 32 s on 16 vCPUs (AMD EPYC).", "PBEsol+U single point with band energies, 3 runs (14 atoms, 256 k-points, spin-polarised): from 23 s (bands at 67 k-points) to 61 s (bands at 447 k-points) on 16 vCPUs (AMD EPYC), summing to 1.8 min.", "PBEsol+U DFPT Γ-point phonons, permittivity and Born charges with their ground state (14 atoms, 256 k-points, further k-points of its own for the field's response, spin-polarised): 6.8 min on 16 vCPUs (Intel Xeon).", "Together these used 16 vCPU-hours."]}}